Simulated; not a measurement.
{"formula": "NdRhZn", "space_group": "Pnma", "property": "electric field gradients and quadrupole couplings", "method": {"name": "r²SCAN", "program": "our DFT code", "known_error": "In our tests on 74 crystals, 83 quadrupole couplings of various elements lay typically 10% from the measured ones, and within 25% four times in five, though small ones can be far off."}, "notes": ["The gradients are for atoms at rest. Vzz is the tensor's principal value of largest size. A coupling is the size of eQVzz/h, for the isotope's tabulated quadrupole moment Q (Stone, IAEA, INDC(NDS)-0833, 2021). A site's number counts its element's sites in the structure's order.", "In our tests on five metals of lanthanides with 4f in the core, each relaxed in both codes, our DFT code's and VASP's gradients at atoms other than the lanthanide and Pt differed by up to a quarter, and small ones and their asymmetries by more.", "Any hyperfine field from the 4f moments of Nd is left out.", "The remaining notes are on the crystal's structure and ground state.", "Nd is calculated as trivalent, with its 4f electrons held in the core, so their moment and levels are left out. Its PAW file is pslibrary's, regenerated with an added f projector that was set by agreement with VASP."], "caution": "Some of these results are doubtful; see the notes after them.", "values": {"sites": {"Nd1": {"Vzz_1e21_V_per_m2": null}, "Nd2": {"Vzz_1e21_V_per_m2": null}, "Rh1": {"Vzz_1e21_V_per_m2": 10.5, "asymmetry": 0.65}, "Rh2": {"Vzz_1e21_V_per_m2": 8.61, "asymmetry": 0.43}, "Zn1": {"Vzz_1e21_V_per_m2": 2.79, "asymmetry": 0.51, "Vzz_axis": "at 86° to its shortest bond (to Rh)", "isotope": "67Zn", "quadrupole_coupling_size_MHz": 8.24, "highest_NQR_line_MHz": 2.36}, "Zn2": {"Vzz_1e21_V_per_m2": -1.64, "asymmetry": 0.25, "Vzz_axis": "at 50° to its shortest bond (to Rh)", "isotope": "67Zn", "quadrupole_coupling_size_MHz": 4.84, "highest_NQR_line_MHz": 1.43}}}, "structure": {"cell": {"a": 7.253, "b": 4.01, "c": 16.387}, "sites": [["Nd", "4c", 0.0465, 0.25, 0.2169], ["Nd", "4c", 0.168, 0.25, 0.4398], ["Rh", "4c", 0.2408, 0.25, 0.0655], ["Rh", "4c", 0.2485, 0.25, 0.8144], ["Zn", "4c", 0.1261, 0.25, 0.6496], ["Zn", "4c", 0.4988, 0.25, 0.5601]], "relaxed_in": "r²SCAN", "starting_structure": "a calculated one from the Materials Project"}, "ground_state": {"method": "r²SCAN", "program": "our DFT code", "energy_above_hull_meV_per_atom": 0, "magnetic_order_without_4f_moments": "none"}, "notes_on_the_results": {"notes": ["In 10²¹ V/m², Vzz comes out as −5.41 (asymmetry 0.32) at Nd1 and +6.22 (asymmetry 0.82) at Nd2. That isn't given as a value, since the 4f electrons are frozen as a round shell, which leaves out their own gradient.", "At Rh1 and Rh2, a coarser mesh of k-points may change the gradient by up to a quarter, or by 0.04 × 10²¹ V/m² where it is small.", "Where the asymmetry is near 1, Vzz's sign and axis say little."]}, "run_times": {"this_property": ["Our DFT code, r²SCAN single point with electric field gradients, 2 runs (24 atoms): 31 s (180 k-points) and 58 s (420 k-points) on 16 vCPUs (AMD EPYC)."]}}